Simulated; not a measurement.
{"material": "P6/mmm YSi₂(11-20) on P-3m1 PtTe₂(0001)", "family": "joints between two conductors", "design": {"substrate": "PtTe2", "film": "YSi2 P6/mmm", "fit": 1}, "method": "One abrupt interface between two stoichiometric slabs in vacuum, at 0 K, with the film strained to the substrate. Indices are on the axes of each space group's standard setting. Each crystal was relaxed beforehand in r²SCAN+rVV10 in VASP. The learned potential PET-MAD ranked its faces and endings, and with D3 chose the arrangement, and but for magnetic metals and some other magnets set the film's thinning and inner displacements and each slab's far face, which DFT holds as they are. r²SCAN+rVV10 in our DFT code (PAW, 480 eV, dipole correction) relaxed up to 6 Å on each side of the interface, and the same atoms of each slab alone, for up to three pairs of endings. The values are those of the pair with the highest work of separation less the cost of its two cuts, which is the potential's less what the bare slabs gain in DFT.", "check_against_measurements": {"summary": "The works were compared with published values for 30 pairs. The 6 pairs of solid elements, whose values rest on estimated surface energies, were 0.27 J/m² off (root mean square), but the 24 of a metal on a carbide, nitride or boride, mostly measured as liquid drops and then raised by 28% (the median by which the solid metals' calculated surface energies exceed their liquids' measured surface tensions), were 1.3 J/m² too high on average, and their differences hardly beat predicting none (1.15 against 1.26 J/m²). The work functions of 41 faces, nearly all of elements, were 0.31 eV off, and 0.11 eV too low on average. Works between other compounds, and the distance, are unchecked. About a fifth of the library was added after this comparison: most of its magnets, ordered alloys and semimetals, every crystal of over 24 atoms, and those with Pr, Nd or a noble gas.", "properties": {"work of separation": {"bar": "missed, with an error in a change of 1.18 J/m², against a bar of 0.45 and 1.44 for predicting no change", "least_change_taken_as_resolved": "1.45 J/m²"}, "contact potential": {"bar": "missed, with an error in a change of 0.41 eV, against a bar of 0.30 and 0.82 for predicting no change", "least_change_taken_as_resolved": "0.45 eV"}}}, "warnings": ["Nothing tests how far the two crystals would react in time, or whether this interface could be grown. Other faces, endings or oxygen contents can give very different values."], "substrate": {"formula": "PtTe2", "space_group": "P-3m1", "lattice_lengths_A": [4.042, 4.042, 5.304], "face": "(0001)", "cells_in_the_ending": 1, "outer_planes_before_relaxing": "Te, Pt at 1.4 Å, Te at 2.7 Å", "on_the_relaxed_bare_face": "each element's outermost atom lies at a depth of 0.0 Å for Te and 1.4 Å for Pt", "bare_work_function_eV": 4.48}, "film": {"formula": "YSi2", "space_group": "P6/mmm", "lattice_lengths_A": [4.067, 4.067, 3.975], "face": "(11-20)", "cells_in_the_ending": 1, "outer_planes_before_relaxing": "YSi₂, YSi₂ at 2.0 Å", "on_the_relaxed_bare_face": "each element's outermost atom lies at a depth of 0.0 Å for Si and 0.3 Å for Y", "note": "The lattice lengths are the unstrained crystal's, and the bare levels the strained film's.", "bare_work_function_eV": 3.84}, "fit": "2 cells of YSi₂(11-20) on 4 of PtTe₂(0001), with [1-101] along [11-20], in 56.6 Å² and 72 atoms; the film is strained by +1.7% and −0.6% in the plane and +0.1% along its normal", "values": {"work_of_separation_J_per_m2": 0.74, "shortest_distance_across_A": 3.03, "contact_potential_eV": -0.64}, "standard_errors": {}, "definitions": {"work_of_separation_J_per_m2": "The energy to part the interface into two relaxed slabs, with the film still strained.", "shortest_distance_across_A": "The shortest distance between an atom of the substrate and one of the film.", "contact_potential_eV": "The film's work function less the substrate's, on the bare faces that join."}, "search": ["the learned potential PET-MAD, with D3's dispersion, relaxed 32 placings, and has a work of separation of 0.87 J/m² for this one", "PtTe₂ ends, before relaxing and in one cell of its face, in Te, Pt at 1.4 Å, Te at 2.7 Å", "YSi₂ ends, before relaxing and in one cell of its face, in YSi₂, YSi₂ at 2.0 Å"], "other_endings": [], "bonding": "shortest distance across 3.03 Å (Si–Te, the film's atom first); contacts within 1.17 times their covalent radii and 0.7 Å of both atoms' shortest: Y–Te 3.5 per nm² at 3.12 Å", "structure": {"cell_A": [[8.085, 0.0, 0.0], [-4.042, 7.002, 0.0], [0.0, 0.0, 40.32]], "symbols": "Te Pt Te Te Pt Te Te Pt Te Te Pt Te Te Pt Te Te Pt Te Te Pt Te Te Pt Te Te Pt Te Te Pt Te Te Pt Te Te Pt Te Y Si Si Y Si Si Y Si Si Y Si Si Y Si Si Y Si Si Y Si Si Y Si Si Y Si Si Y Si Si Y Si Si Y Si Si", "substrate_atoms": 36, "positions_from_the_learned_potential_A": [[2.02, 1.16, 6.92], [4.04, 7.0, 8.3], [-0.0, 2.33, 9.66], [2.02, 1.17, 12.31], [0.0, 0.0, 13.67], [-0.0, 2.33, 15.04], [2.02, 1.16, 17.64], [0.0, 0.0, 19.02], [0.0, 2.34, 20.39], [-0.0, 4.66, 6.92], [6.06, 3.5, 8.3], [-2.03, 5.83, 9.66], [-0.0, 4.67, 12.31], [-2.02, 3.5, 13.67], [-2.02, 5.83, 15.04], [-0.01, 4.66, 17.64], [-2.02, 3.5, 19.03], [-2.02, 5.84, 20.39], [6.06, 1.16, 6.92], [-0.0, 7.0, 8.3], [4.04, 2.33, 9.66], [6.06, 1.17, 12.31], [4.04, 0.0, 13.67], [4.04, 2.33, 15.04], [6.08, 1.17, 17.63], [0.0, 7.0, 19.0], [4.03, 2.33, 20.37], [4.04, 4.66, 6.92], [2.02, 3.5, 8.3], [2.02, 5.83, 9.66], [4.04, 4.67, 12.31], [2.02, 3.5, 13.67], [2.02, 5.83, 15.04], [4.05, 4.67, 17.63], [2.02, 3.5, 19.0], [2.02, 5.83, 20.37], [0.91, 0.52, 33.11], [1.87, 3.41, 33.39], [6.01, 1.13, 33.4], [3.94, 2.27, 31.35], [6.94, 1.67, 31.31], [0.93, 2.87, 31.31], [0.91, 0.52, 29.28], [1.93, 3.44, 29.29], [5.95, 1.09, 29.3], [3.94, 2.27, 27.31], [6.97, 1.69, 27.29], [0.91, 2.84, 27.29], [0.91, 0.52, 25.18], [1.89, 3.42, 25.26], [5.98, 1.11, 25.27], [3.93, 2.26, 23.42], [6.92, 1.65, 23.16], [0.94, 2.87, 23.14], [-1.12, 4.02, 33.11], [-0.15, 6.91, 33.39], [3.99, 4.63, 33.4], [1.92, 5.77, 31.35], [4.92, 5.17, 31.31], [-1.09, 6.37, 31.31], [-1.11, 4.02, 29.28], [-0.1, 6.94, 29.29], [3.93, 4.59, 29.3], [1.92, 5.77, 27.31], [4.95, 5.19, 27.29], [-1.11, 6.35, 27.29], [-1.11, 4.02, 25.19], [-0.13, 6.92, 25.26], [3.95, 4.61, 25.27], [1.91, 5.76, 23.42], [4.9, 5.15, 23.16], [-1.08, 6.37, 23.14]], "relaxed_positions_A": [[2.02, 1.16, 6.92], [4.04, 7.0, 8.3], [-0.0, 2.33, 9.66], [2.02, 1.17, 12.31], [0.0, 0.0, 13.67], [0.0, 2.33, 15.04], [2.06, 1.14, 17.58], [0.04, -0.01, 18.93], [0.04, 2.32, 20.32], [-0.0, 4.66, 6.92], [6.06, 3.5, 8.3], [-2.03, 5.83, 9.66], [0.0, 4.67, 12.31], [-2.02, 3.5, 13.67], [-2.02, 5.83, 15.04], [0.04, 4.64, 17.58], [-1.98, 3.49, 18.93], [-1.98, 5.82, 20.32], [6.06, 1.16, 6.92], [-0.0, 7.0, 8.3], [4.04, 2.33, 9.66], [6.06, 1.17, 12.31], [4.04, 0.0, 13.67], [4.04, 2.33, 15.04], [6.11, 1.16, 17.55], [0.04, 6.97, 18.93], [4.07, 2.3, 20.31], [4.04, 4.66, 6.92], [2.02, 3.5, 8.3], [2.02, 5.83, 9.66], [4.04, 4.67, 12.31], [2.02, 3.5, 13.67], [2.02, 5.83, 15.04], [4.09, 4.66, 17.55], [2.06, 3.47, 18.93], [2.05, 5.8, 20.31], [0.92, 0.52, 33.11], [1.88, 3.4, 33.39], [6.02, 1.12, 33.4], [3.95, 2.26, 31.35], [6.96, 1.67, 31.31], [0.95, 2.86, 31.31], [0.92, 0.52, 29.28], [1.94, 3.44, 29.29], [5.96, 1.09, 29.3], [3.95, 2.27, 27.32], [6.98, 1.7, 27.3], [0.91, 2.83, 27.3], [0.91, 0.51, 25.27], [1.9, 3.41, 25.28], [5.97, 1.11, 25.28], [3.94, 2.26, 23.43], [6.97, 1.61, 23.19], [0.91, 2.9, 23.16], [-1.1, 4.02, 33.11], [-0.14, 6.9, 33.39], [4.0, 4.63, 33.4], [1.93, 5.77, 31.35], [4.93, 5.17, 31.31], [-1.08, 6.36, 31.31], [-1.1, 4.02, 29.28], [-0.08, 6.94, 29.29], [3.94, 4.59, 29.3], [1.93, 5.77, 27.32], [4.96, 5.2, 27.3], [-1.11, 6.33, 27.3], [-1.11, 4.01, 25.27], [-0.12, 6.91, 25.28], [3.95, 4.61, 25.28], [1.92, 5.76, 23.43], [4.95, 5.11, 23.19], [-1.11, 6.4, 23.16]], "largest_force_eV_per_A": 0.017}, "run_times": ["structure search with the learned potential PET-MAD and D3 (72 atoms): 74 s on 16 vCPUs (AMD EPYC).", "r²SCAN+rVV10 relaxation of a slab in our DFT code, 3 runs (36 to 72 atoms): 38 to 178 s each on 16 vCPUs (Intel Xeon).", "r²SCAN+rVV10 single point of a slab in our DFT code, 3 runs (36 to 72 atoms): 41 to 302 s each on 16 vCPUs (Intel Xeon)."]}